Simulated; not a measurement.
{"formula": "Sr3SF3", "space_group": "R-3", "property": "electronic permittivity and Born charges", "method": {"name": "HSE06 perturbation theory, with the ions held, on the structure from r²SCAN", "program": "dft", "known_error": "In our tests of HSE06 on 19 crystals without moments, the electronic permittivity was typically 2% from the measured one, and at worst 35% too low."}, "notes": ["The indices and the reflectance, at normal incidence, hold well below the gap and above the vibrations, and the polarisability is by Clausius and Mossotti's relation. A single permittivity is a mean over directions, and the single index and the reflectance follow from the mean electronic permittivity. The principal indices are listed lowest first, and the birefringence is their spread.", "Tensors have x along a and y in the plane of a and b, and a Born tensor is that of the atom at its site's listed position, with a row for each direction of the field.", "The structure's stability wasn't tested in HSE06.", "The remaining notes are on the crystal's structure and ground state.", "The gap in r²SCAN is typically 20 to 30% too narrow, by our tests."], "caution": "Some of these results are doubtful; see the notes after them.", "structure": {"cell": {"a": 7.192, "c": 20.649}, "sites": [["Sr", "18f", -0.0002, 0.3307, 0.4142], ["S", "6c", 0, 0, 0.1666], ["F", "18f", -0.0006, 0.3344, 0.6268]], "relaxed_in": "r²SCAN", "starting_structure": "a calculated one from the Alexandria database"}, "values": {"electronic_permittivity": 3.96, "refractive_index": 1.99, "principal_refractive_indices": [1.943, 2.011, 2.011], "birefringence": 0.068, "reflectance_below_the_gap": 0.109, "electronic_polarisability_Å3_per_formula_unit": 18.3, "electronic_permittivity_tensor": [[4.05, 0, 0], [0, 4.05, 0], [0, 0, 3.78]], "born_charges_e": [{"site": "Sr", "mean": 2.25, "tensor": [[2.19, -0.02, -0.03], [-0.02, 2.25, 0.01], [0.04, -0.17, 2.31]]}, {"site": "S", "mean": -2.14, "tensor": [[-2.5, 0, 0], [0, -2.5, 0], [0, 0, -1.4]]}, {"site": "F", "mean": -1.54, "tensor": [[-1.31, 0.13, 0.18], [0.13, -1.46, -0.15], [0.16, -0.18, -1.85]]}]}, "ground_state": {"method": "r²SCAN", "program": "dft", "energy_above_hull_meV_per_atom": 60, "magnetic_order": "none"}, "notes_on_the_results": {"notes": ["Where the gap without exact exchange is narrow or closed, as it is here, HSE06's electronic permittivity can be far off."]}, "run_times": {"this_property": ["HSE06 single point (14 atoms, 3×3×3 k-mesh): 17 s on 16 vCPUs (Intel Xeon).", "HSE06 DFPT permittivity and Born charges with their ground state (14 atoms, 3×3×3 k-mesh, further k-points of its own for the field's response): 43 s on 32 vCPUs (AMD EPYC).", "Together these used 27 vCPU-minutes."]}}